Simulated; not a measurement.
{"material": "amorphous SiO₂/largely crystalline HfO₂ with an oxide layer of 75% Ba and 25% Rb", "family": "dipole layers between amorphous silica and largely crystalline hafnia", "design": {"dopant": "Ba", "codopant": "Rb", "share": 25}, "added_cations_1e14_per_cm2": {"Ba": 5.44, "Rb": 1.81}, "method": "Learned potentials made this structure. NEP89 quenched the two films, and PET-MAD relaxed them, and then, with every mass set to 25 u, melted the middle of the stack at 5000 K, held it at 3200 K for 4.5 ps, cooled it to 1400 K in 9 ps and then to 100 K, and relaxed it. r²SCAN at 500 eV (PAW, Γ point, dipole correction) then relaxed it for up to 12 steps, towards 0.12 eV/Å. Atoms tagged 0 stayed where the potentials put them, and those tagged 2 moved as one body. The undoped stacks' and crystalline oxides' values were calculated beforehand in the DFT code, with the same PAW files. A threshold shift is the vacuum step of a blank, which is the same stack with a layer of HfO₂, less this stack's.", "check_against_measurements": "This method missed its check: for six elements, differences between mean shifts were 0.32 V off, where 0.25 was allowed and predicting no change gives 0.44. That supports a large change's direction, and not its size. The other quantities are unchecked. No measured shift was compared for Ba. No measured shift was compared for Rb.", "limits": "There is no silicon channel, gate metal or fixed charge, and the layer was put at the interface by hand. The potentials have no explicit long-range electrostatics. PET-MAD's energies favour large dipoles more than r²SCAN's do, so it probably exaggerates differences between layers. The slab's free faces can set its gap. The melt's height is fixed by an assumed volume for each oxide, which the added thickness mostly repeats.", "note": "This is one small glass. Its step scatters from glass to glass by 0.6 to 1.2 V, depending on the layer, so only the mean of many is a prediction. A state's shares are as the DFT code divides it among the atoms, and another division would give other shares.", "zero_of_the_shifts": "The blank only adds HfO₂ to HfO₂, which should shift nothing, yet its vacuum step lies 0.26 ± 0.05 V from that of the stack with no layer, for an unknown cause. So the zero of these shifts is unsure by about that much, and those from the blank were mostly more negative than the measured ones.", "threshold_shift_of_all_cells_V": {"mean": -1.419, "standard_error": 0.091, "cells": 123, "mean_from_the_stack_with_no_layer": -1.155}, "r2SCAN": {"vacuum_step_hafnia_less_silica_eV": 1.401, "slab_gap_eV": 2.833, "highest_filled_state_shares": {"Si": 0.0, "O": 0.96, "Hf": 0.04, "Ba": 0.0, "Rb": 0.0}, "lowest_empty_state_shares": {"Si": 0.25, "O": 0.71, "Hf": 0.0, "Ba": 0.03, "Rb": 0.01}, "threshold_shift_V": -3.318, "largest_force_left_eV_per_angstrom": 0.595, "dopants": {"Ba": {"effective_coordination_number": 5.38, "oxygen_bond_angstrom": 2.719, "share_of_its_oxygens_on_Si": 0.52, "share_of_its_oxygens_on_Hf": 0.52}, "Rb": {"effective_coordination_number": 6.49, "oxygen_bond_angstrom": 2.874, "share_of_its_oxygens_on_Si": 0.92, "share_of_its_oxygens_on_Hf": 0.08}}, "Si_O_Si_bridges": 44, "oxygens_on_one_Si": 8, "O_O_bonds": 0}, "structure_from_the_learned_potentials": {"cell_angstrom": [10.5, 10.5, 29.0], "elements": "Si Si O O Si O Si O O O O O Si O O O Si O O O O Si O O Si O O O O O Si O O O O O O Si O O Si O O O Si O O O O O O Si O Si O O O Si O Si Si O Si Si Si Si Si O Si O Si O O O O Hf O Hf O O Hf O O Hf Hf Hf O Hf Hf O Hf O O O O O O O O Hf Hf O O O Hf Hf O Hf O O O O O Hf O O Hf Hf O O O Hf O O O O O Hf O O O Hf Hf O O O O Hf Hf Hf O O O O O Ba Ba O Rb O Rb Ba Ba O Ba O Ba O O", "tags": "111011001010100101001111001110011000111011100111001000000111101000000110222122221111121121111222212122212212221121122211112111211122212211212121111111111111111", "positions_angstrom": [[9.615, 8.384, 11.255], [1.634, 2.519, 12.636], [9.461, 7.718, 9.701], [8.092, 8.083, 7.478], [0.162, 2.832, 8.793], [8.135, 8.064, 11.929], [3.524, 4.917, 7.504], [3.116, 3.634, 6.56], [1.599, 10.029, 9.75], [4.098, 6.416, 5.012], [4.192, 2.901, 11.11], [0.769, 2.7, 5.583], [0.516, 0.419, 10.589], [2.774, 8.664, 5.982], [2.64, 6.227, 7.145], [7.698, 1.306, 9.364], [5.498, 5.743, 5.644], [1.929, 3.792, 11.488], [1.29, 6.825, 5.056], [4.812, 10.078, 5.576], [3.644, 8.277, 9.806], [3.343, 4.2, 10.76], [0.318, 7.866, 12.124], [4.028, 0.249, 10.576], [6.309, 0.128, 5.77], [5.06, 5.32, 7.151], [6.296, 6.298, 12.277], [4.024, 5.511, 11.406], [3.303, 4.566, 9.114], [6.863, 2.955, 7.214], [2.055, 2.389, 6.539], [5.19, 1.992, 8.982], [4.005, 7.593, 12.969], [10.346, 6.828, 7.397], [1.585, 2.335, 8.097], [8.13, 5.674, 8.492], [1.779, 10.155, 19.128], [9.378, 1.934, 13.587], [6.236, 1.519, 11.443], [6.619, 6.899, 5.588], [7.687, 2.024, 10.845], [10.337, 1.61, 9.743], [8.525, 6.271, 13.939], [3.594, 10.123, 8.011], [2.75, 7.057, 5.751], [10.212, 4.223, 9.621], [8.632, 5.664, 11.238], [9.965, 0.54, 14.123], [6.418, 1.572, 5.011], [9.166, 7.465, 5.156], [8.739, 1.812, 12.005], [3.431, 10.082, 6.405], [10.021, 4.987, 5.646], [7.791, 7.989, 5.871], [2.642, 0.963, 6.041], [6.151, 4.342, 5.037], [6.517, 0.387, 7.355], [4.699, 6.184, 12.831], [9.769, 9.973, 10.958], [3.196, 9.761, 9.538], [4.89, 1.605, 10.528], [9.66, 3.036, 7.566], [8.663, 4.755, 9.906], [9.029, 7.041, 8.318], [10.364, 6.546, 5.786], [6.956, 3.012, 5.58], [6.589, 1.735, 8.241], [8.534, 3.008, 5.184], [9.867, 3.431, 5.991], [0.191, 2.963, 13.279], [7.916, 6.487, 12.515], [7.341, 9.453, 5.318], [5.955, 7.433, 23.983], [8.348, 9.182, 21.976], [3.148, 0.432, 23.93], [2.634, 3.034, 19.852], [5.626, 2.183, 22.172], [9.764, 0.429, 22.461], [5.955, 0.434, 23.983], [3.098, 9.184, 21.973], [5.961, 5.891, 19.857], [6.251, 1.794, 17.49], [4.924, 5.647, 18.143], [9.486, 2.171, 19.695], [0.022, 9.205, 19.48], [7.099, 9.182, 23.56], [7.033, 4.37, 19.044], [7.693, 0.428, 17.658], [4.513, 7.433, 22.456], [4.61, 3.894, 20.283], [3.324, 8.969, 19.626], [0.14, 6.072, 17.669], [3.498, 2.631, 18.139], [5.626, 5.682, 22.171], [3.097, 2.184, 21.974], [0.706, 0.43, 23.986], [3.097, 5.686, 21.974], [2.762, 5.955, 16.124], [8.396, 3.934, 23.935], [5.421, 3.408, 18.239], [1.851, 5.68, 23.561], [5.955, 3.934, 23.985], [0.376, 9.182, 22.173], [1.147, 8.493, 15.812], [7.1, 5.682, 23.561], [1.85, 2.181, 23.561], [7.096, 7.478, 19.886], [7.1, 2.182, 23.561], [0.705, 3.931, 23.989], [3.146, 3.933, 23.929], [4.666, 10.401, 20.278], [9.755, 4.099, 20.283], [8.347, 2.184, 21.977], [4.719, 5.775, 16.08], [0.907, 2.261, 19.171], [3.147, 7.433, 23.932], [9.763, 7.43, 22.461], [4.514, 3.934, 22.457], [7.639, 0.502, 19.701], [1.968, 4.813, 19.682], [5.739, 4.056, 16.296], [0.286, 5.789, 19.632], [0.375, 5.681, 22.174], [6.189, 9.459, 18.222], [3.588, 8.491, 17.655], [1.604, 7.638, 19.251], [0.375, 2.181, 22.176], [5.253, 9.221, 16.444], [9.481, 9.622, 17.858], [10.024, 0.373, 20.445], [0.707, 7.431, 23.986], [1.852, 9.18, 23.56], [9.763, 3.93, 22.462], [7.024, 10.138, 15.87], [8.396, 7.433, 23.936], [8.396, 0.431, 23.934], [4.538, 7.487, 20.371], [6.563, 9.389, 20.181], [4.515, 0.434, 22.458], [1.812, 7.296, 17.168], [5.625, 9.184, 22.17], [9.022, 2.036, 17.79], [8.347, 5.685, 21.976], [2.769, 2.212, 13.681], [4.046, 10.409, 15.461], [8.453, 4.286, 16.456], [2.425, 9.504, 13.62], [9.852, 7.467, 20.362], [1.549, 6.679, 9.979], [8.276, 2.661, 14.492], [1.061, 5.706, 13.818], [9.114, 8.781, 15.057], [5.46, 2.052, 14.657], [7.621, 3.578, 10.26], [1.665, 0.994, 16.935], [5.676, 7.439, 15.726], [5.857, 7.477, 9.955], [1.358, 1.104, 11.783], [4.65, 5.157, 14.05]]}, "structure_after_r2SCAN": {"cell_angstrom": [10.5, 10.5, 29.0], "elements": "Si Si O O Si O Si O O O O O Si O O O Si O O O O Si O O Si O O O O O Si O O O O O O Si O O Si O O O Si O O O O O O Si O Si O O O Si O Si Si O Si Si Si Si Si O Si O Si O O O O Hf O Hf O O Hf O O Hf Hf Hf O Hf Hf O Hf O O O O O O O O Hf Hf O O O Hf Hf O Hf O O O O O Hf O O Hf Hf O O O Hf O O O O O Hf O O O Hf Hf O O O O Hf Hf Hf O O O O O Ba Ba O Rb O Rb Ba Ba O Ba O Ba O O", "tags": "111011001010100101001111001110011000111011100111001000000111101000000110222122221111121121111222212122212212221121122211112111211122212211212121111111111111111", "positions_angstrom": [[9.699, 8.336, 11.212], [1.476, 2.574, 12.52], [9.529, 7.695, 9.686], [8.092, 8.083, 7.478], [0.166, 2.862, 8.8], [8.26, 8.038, 11.958], [3.524, 4.917, 7.504], [3.116, 3.634, 6.56], [1.514, 10.088, 9.645], [4.098, 6.416, 5.012], [4.375, 3.206, 11.133], [0.769, 2.7, 5.583], [0.445, 0.428, 10.547], [2.774, 8.664, 5.982], [2.64, 6.227, 7.145], [7.66, 1.256, 9.367], [5.498, 5.743, 5.644], [1.865, 3.693, 11.277], [1.29, 6.825, 5.056], [4.812, 10.078, 5.576], [3.709, 8.521, 10.063], [3.274, 4.327, 10.733], [0.45, 7.866, 12.024], [3.821, 0.572, 10.551], [6.309, 0.128, 5.77], [5.06, 5.32, 7.151], [6.289, 6.363, 12.056], [3.721, 5.724, 11.389], [3.256, 4.571, 9.084], [6.863, 2.955, 7.214], [2.055, 2.389, 6.539], [5.179, 2.079, 8.935], [4.274, 7.849, 12.856], [10.346, 6.828, 7.397], [1.585, 2.335, 8.097], [8.13, 5.674, 8.492], [1.634, 10.524, 18.599], [9.236, 2.074, 13.526], [6.167, 1.467, 11.356], [6.619, 6.899, 5.588], [7.66, 2.026, 10.818], [10.269, 1.634, 9.719], [8.441, 6.216, 13.872], [3.594, 10.123, 8.011], [2.75, 7.057, 5.751], [10.214, 4.255, 9.585], [8.69, 5.627, 11.224], [9.865, 0.789, 14.214], [6.418, 1.572, 5.011], [9.166, 7.465, 5.156], [8.637, 1.667, 11.984], [3.431, 10.082, 6.405], [10.021, 4.987, 5.646], [7.791, 7.989, 5.871], [2.642, 0.963, 6.041], [6.151, 4.342, 5.037], [6.517, 0.387, 7.355], [4.703, 6.339, 12.623], [9.734, 9.937, 10.921], [3.14, 9.884, 9.543], [4.82, 1.829, 10.489], [9.66, 3.036, 7.566], [8.655, 4.773, 9.863], [9.029, 7.041, 8.318], [10.364, 6.546, 5.786], [6.956, 3.012, 5.58], [6.589, 1.735, 8.241], [8.534, 3.008, 5.184], [9.867, 3.431, 5.991], [0.009, 3.061, 13.02], [7.892, 6.437, 12.423], [7.341, 9.453, 5.318], [5.754, 7.856, 23.518], [8.146, 9.604, 21.511], [2.946, 0.855, 23.466], [2.447, 3.418, 19.39], [5.425, 2.605, 21.708], [9.563, 0.851, 21.997], [5.753, 0.856, 23.519], [2.897, 9.606, 21.509], [5.836, 6.294, 19.488], [6.066, 2.142, 17.077], [4.742, 6.0, 17.81], [9.298, 2.575, 19.281], [-0.1, 9.61, 19.078], [6.898, 9.604, 23.096], [6.889, 4.742, 18.684], [7.545, 0.829, 17.235], [4.312, 7.855, 21.992], [4.419, 4.26, 19.86], [3.2, 9.395, 19.187], [0.001, 6.5, 17.264], [3.337, 3.01, 17.7], [5.425, 6.104, 21.706], [2.896, 2.606, 21.51], [0.504, 0.852, 23.522], [2.896, 6.108, 21.51], [2.675, 6.377, 15.678], [8.194, 4.356, 23.471], [5.262, 3.75, 17.922], [1.65, 6.102, 23.097], [5.753, 4.356, 23.52], [0.174, 9.604, 21.709], [1.037, 8.877, 15.567], [6.899, 6.104, 23.097], [1.649, 2.603, 23.097], [6.955, 7.881, 19.423], [6.898, 2.604, 23.097], [0.504, 4.353, 23.525], [2.945, 4.355, 23.465], [4.508, 10.835, 19.813], [9.594, 4.517, 19.823], [8.146, 2.606, 21.512], [4.641, 6.112, 15.793], [0.714, 2.656, 18.727], [2.946, 7.855, 23.468], [9.562, 7.853, 21.997], [4.313, 4.356, 21.993], [7.491, 0.919, 19.27], [1.827, 5.204, 19.155], [5.651, 4.413, 16.013], [0.153, 6.195, 19.249], [0.174, 6.103, 21.71], [6.074, 9.852, 17.806], [3.526, 8.808, 17.232], [1.499, 8.018, 18.912], [0.173, 2.603, 21.712], [5.225, 9.454, 16.043], [9.325, 9.997, 17.462], [9.874, 0.784, 19.985], [0.506, 7.853, 23.522], [1.65, 9.602, 23.096], [9.562, 4.352, 21.998], [6.95, 10.441, 15.453], [8.195, 7.855, 23.471], [8.195, 0.854, 23.469], [4.414, 7.915, 19.914], [6.425, 9.786, 19.768], [4.313, 0.856, 21.994], [1.739, 7.634, 16.858], [5.424, 9.606, 21.706], [8.888, 2.413, 17.353], [8.146, 6.107, 21.512], [2.56, 2.434, 13.623], [4.094, 10.555, 14.896], [8.268, 4.709, 16.198], [2.317, 9.553, 13.47], [9.684, 7.882, 19.904], [1.673, 6.86, 9.788], [8.106, 2.91, 14.259], [0.937, 5.662, 13.714], [9.009, 8.878, 15.068], [5.314, 2.37, 14.473], [7.633, 3.56, 10.23], [1.257, 1.409, 16.478], [5.823, 7.658, 15.459], [5.858, 9.031, 11.243], [1.273, 1.1, 11.756], [4.603, 5.318, 13.827]]}, "run_times": ["melt and quench of 2 cells with the learned potential PET-MAD, 64 runs (159 atoms): 1,761 to 6,635 s each on 4 vCPUs (AMD EPYC, Intel Xeon).", "r²SCAN relaxation, 123 runs (159 atoms): 126 to 4,817 s each on 16 vCPUs (AMD EPYC, Intel Xeon).", "HSE06 single point, 4 runs (159 atoms): 655 to 1,001 s each on 16 vCPUs (Intel Xeon)."]}